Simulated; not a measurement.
{"formula": "Sr2MnSi2O7", "space_group": "P-42_1m", "property": "band gap and magnetic moments under pressure", "method": {"name": "r²SCAN+U (U = 1.7 eV on Mn), from cells of slightly less and more volume with the shape and atoms relaxed, at 0 K", "program": "dft", "known_error": "In our tests of r²SCAN on nine mostly stiff crystals without moments, the gap's dE/d ln V was on average 1.0 eV from the measured one and its dE/dP 7 meV per GPa, though a soft crystal's error per GPa can be many times that, and those tests say nothing of a magnet's slopes."}, "notes": ["The remaining notes are on the crystal's structure and ground state.", "In our tests on oxides of divalent Mn or Ni, the gap in r²SCAN with a U was mostly too narrow, by up to 1.8 eV.", "r²SCAN+U can choose the wrong magnetic order, or give one to a crystal that really has none."], "caution": "Some of these results are doubtful; see the notes after them.", "structure": {"cell": {"a": 8.143, "c": 5.157}, "sites": [["Sr", "4e", 0.1665, 0.6665, 0.4938], ["Mn", "2a", 0, 0, 0], ["Si", "4e", 0.3633, 0.8633, 0.0616], ["O", "2c", 0, 0.5, 0.8336], ["O", "4e", 0.3601, 0.8601, 0.7511], ["O", "8f", 0.0784, 0.196, 0.7915]], "relaxed_in": "r²SCAN+U (U = 1.7 eV on Mn)", "starting_structure": "a measured one from the Crystallography Open Database"}, "values": {"gap_slope_with_pressure_meV_per_GPa": 3.2, "gap_slope_with_log_volume_eV": -0.29, "least_direct_gap_slope_with_log_volume_eV": -0.27, "log_moment_slope_with_log_volume": 0.01, "hydrostatic_bulk_modulus_GPa": 90.8}, "ground_state": {"method": "r²SCAN+U", "program": "dft", "energy_above_hull_meV_per_atom": 0, "band_gap_eV": 3.4, "magnetic_order": "antiferromagnetic"}, "notes_on_the_results": {"notes": ["With 2% less and more volume (steps of 0.02 in ln V), and the shape and atoms relaxed, in the same magnetic order, the pressure changes by +1.89 and −1.74 GPa, which is a bulk modulus of 90.8 GPa. Each 1% of volume changes a by 0.29% and c by 0.41%.", "The r²SCAN+U gap changes by +5 meV when squeezed and by −6 meV when stretched, so dE/d ln V is −0.29 eV and dE/dP is 3.2 meV per GPa.", "The least direct gap changes by +5 meV when squeezed and by −6 meV when stretched, so its dE/d ln V is −0.27 eV and its dE/dP is 2.9 meV per GPa.", "The integral of the spin density's size, which is 0.42 μB per atom, changes by −0.03% when squeezed and by +0.03% when stretched, so d ln m/d ln V is 0.01.", "A slope of under 1 eV in the volume is within the method's error, so even its sign is unsure."]}, "run_times": {"this_property": ["r²SCAN+U relaxation in a fixed cell, 5 runs (24 atoms, 175 k-points, spin-polarised): from 31 s (1 step) to 74 s (6 steps) on 16 vCPUs (AMD EPYC), summing to 4.5 min.", "r²SCAN+U single point with band energies, 3 runs (24 atoms, 175 k-points, bands at 35 k-points, spin-polarised): 29 to 39 s each on 16 vCPUs (AMD EPYC), summing to 1.7 min.", "Together these used 98 vCPU-minutes."]}}